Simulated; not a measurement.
{"formula": "SrBiFeO4", "space_group": "P2_1/m", "property": "relaxed structure and formation energy", "method": {"name": "r²SCAN+U (U = 2.5 eV on Fe)", "program": "dft", "known_error": "On oxides and halides with a U in our tests, it missed measured formation enthalpies by 0.03 eV per atom and volumes by 1% on average. Its competing phases and elements may have used any of our builds. Put on one zero, their energies agreed within 0.13 meV per atom in nine of ten, but about one magnetic run in fifty ended in another state."}, "notes": ["A learned potential took the relaxation's first steps, and DFT finished it. No distortion of lower symmetry was looked for, except any that an order of spins or orbitals brings, so the crystal may be unstable against one.", "The values with spin–orbit coupling rest on a further run, with no atom moved and the spins started along c. All the others leave it out. In our tests on four compounds of Pb, formation energies lay 0.12 eV per atom below measured enthalpies on average without the coupling, and 0.03 below with it.", "The hull is built from a list of measured and predicted phases of these elements, in the same method. Most of those were relaxed by a learned potential and then loosely by DFT, which in a few left the potential's cell as it was.", "The energies of the metals with a U, and of O₂, F₂ and Cl₂, each have a shift that is fitted to measured formation enthalpies.", "A label such as O1 counts that element's sites, in the structure's order.", "The formation energy is relative to fcc Sr (ferromagnetic in r²SCAN, unlike the real metal; the moments lower that metal by about 8 meV per Sr atom), rhombohedral Bi, Fe's fitted energy and O₂'s fitted energy.", "Our list of phases has no other structure of this formula, so none was compared.", "Its gap is called direct or indirect in the zone of the magnetic cell, which is twice as large as the crystal's primitive cell and folds its bands.", "In our tests on oxides, the gap in r²SCAN with a U missed measured ones by 0.5 eV on average, and was about as often too wide as too narrow.", "With spin–orbit coupling a gap in r²SCAN+U is usually too narrow, so it needn't be nearer the real one than the gap without.", "r²SCAN+U can choose the wrong magnetic order, or give one to a crystal that really has none."], "structure": {"cell": {"a": 6.15, "b": 5.893, "c": 7.201, "beta": 114.79}, "sites": [["Sr", "2e", 0.2186, 0.25, 0.4676], ["Bi", "2e", 0.3284, 0.25, 0.0424], ["Fe", "2e", 0.784, 0.25, 0.7933], ["O", "2e", -0.016, 0.25, 0.6635], ["O", "2e", 0.0016, 0.25, 0.0739], ["O", "4f", 0.4361, 0.504, 0.2728]], "relaxed_in": "r²SCAN+U (U = 2.5 eV on Fe)", "before_relaxation": {"source": "a calculated one from the Alexandria database", "space_group": "P2_1/m", "cell": {"a": 6.204, "b": 6.064, "c": 7.143, "beta": 113.68}, "sites": [["Sr", "2e", 0.2297, 0.25, 0.471], ["Bi", "2e", 0.3232, 0.25, 0.0317], ["Fe", "2e", 0.7877, 0.25, 0.8026], ["O", "2e", 0.0011, 0.25, 0.6781], ["O", "2e", 0.003, 0.25, 0.0831], ["O", "4f", 0.4321, 0.5091, 0.2659]]}}, "values": {"formation_energy_eV_per_atom": -1.942, "energy_above_hull_meV_per_atom": 107, "band_gap_eV": 2.91, "gap_is_direct": false, "least_direct_gap_eV": 2.97, "density_g_per_cm3": 5.84, "volume_Å3_per_atom": 16.92, "magnetic_order": "antiferromagnetic", "kind_of_order_is_decided_in_this_method": true, "net_moment_μB_per_formula_unit": 0.0, "formation_energy_with_spin_orbit_eV_per_atom": -1.887, "band_gap_with_spin_orbit_eV": 2.76, "dimensions_of_bonding": 3, "is_polar": false, "nearest_neighbours_Å": {"Fe–O": 1.83, "Bi–O": 2.11, "Sr–O": 2.4}, "neighbours": {"Sr": "8 O (6 at 2.40 to 2.75 and 2 at 3.18 Å)", "Bi": "4 O (1 at 2.11, 2 at 2.12 and 1 at 2.66 Å) [BiO₃ trigonal pyramid]", "Fe": "4 O (1 at 1.83 and 3 at 1.90 Å) [FeO₄ tetrahedron, angles 99 to 116°]", "O1": "1 Fe at 1.83 Å, 3 Sr (1 at 2.40 and 2 at 3.18 Å) and 1 Bi at 2.66 Å", "O2": "1 Fe at 1.90 Å, 1 Bi at 2.11 Å (Fe–O–Bi 99°) and 1 Sr at 2.58 Å", "O3": "1 Fe at 1.90 Å, 1 Bi at 2.12 Å (Fe–O–Bi 113°) and 2 Sr at 2.60 and 2.75 Å"}, "shortest_distances_of_other_pairs_Å": {"Bi–Fe": 3.07, "Sr–Fe": 3.28, "Sr–Bi": 3.4, "Bi–Bi": 3.82}, "lowest_mixture_of_other_formulas": [{"formula": "SrBi2O4", "space_group": "C2/m", "share_of_atoms": 0.5, "formation_energy_eV_per_atom": -1.939, "structure_is_from": "the Materials Project"}, {"formula": "Sr2Fe2O5", "space_group": "Ima2", "share_of_atoms": 0.321, "formation_energy_eV_per_atom": -2.415}, {"formula": "Fe2O3", "space_group": "R-3c", "share_of_atoms": 0.179, "formation_energy_eV_per_atom": -1.703, "structure_is_from": "the Materials Project"}], "energy_above_that_mixture_meV_per_atom": 107}, "notes_on_the_results": {"notes": ["Through its 8 O, Sr shares a face with 1 Bi, edges with 4 Sr and 3 Fe, and corners with 2 Sr, 5 Bi and 2 Fe. Through its 4 O, Bi shares a face with 1 Sr, an edge with 1 Fe, and corners with 5 Sr and 2 Fe. Through its 4 O, Fe shares edges with 3 Sr and 1 Bi, and corners with 2 Sr and 2 Bi.", "Occupations of the d shells' natural orbitals, out of 1 for each spin, with U = 2.5 eV on Fe: Fe, majority 1.00 × 2, 0.99 × 3 and minority 0.24, 0.23, 0.20, 0.13, 0.12."]}, "run_times": {"relaxation_and_ground_state": ["The learned potential PET-OMat, first guess at the structure, which DFT may not use (14 atoms): 12 s on 4 vCPUs (AMD EPYC).", "r²SCAN+U single point, 9 runs (14 atoms): from 13 s (40 k-points, light settings) to 20 s (40 k-points, spin-polarised) on 4 vCPUs (AMD EPYC), summing to 2.5 min.", "r²SCAN+U single point, 12 runs (spin-polarised): from 6 s (28 atoms, 24 k-points, light settings) to 23 s (28 atoms, 80 k-points) on 16 vCPUs (AMD EPYC), summing to 2.2 min.", "r²SCAN+U relaxation (14 atoms, 36 k-points, spin-polarised, 8 steps): 18 s on 16 vCPUs (AMD EPYC).", "r²SCAN+U single point with band energies, 4 runs (28 atoms, spin-polarised): from 13 s (18 k-points, bands at 17 k-points) to 55 s (80 k-points, bands at 74 k-points) on 16 vCPUs (AMD EPYC), summing to 2.4 min.", "r²SCAN+U+SOC single point with band energies, 2 runs (28 atoms, 18 k-points): 50 s (with a search for the band edges over many further k-points) and 51 s (bands at 17 k-points) on 16 vCPUs (AMD EPYC).", "Together these used 1.9 vCPU-hours."]}}